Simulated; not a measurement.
{"formula": "HgCr5Se8", "space_group": "C2/m", "property": "plasma frequency and Fermi velocity", "method": {"name": "r²SCAN", "program": "The DFT code and BoltzTraP2 26.3.1", "known_error": "In our tests on 28 metals, its plasma frequencies missed the measured ones by 13% in the median and were mostly too high, most of all in the magnets Fe and FeSn, at 1.7 and 2.6 times the measured."}, "notes": ["BoltzTraP2 interpolated the bands from 514 irreducible k-points. The sums over the Fermi surface are at 300 K, without spin–orbit coupling. The plasma frequency is Drude's, unscreened. All electrons are taken to have one mean free path λ, which isn't calculated. Correlations that make electrons heavier are left out.", "These are the figures of the magnetic order that is given, and can change much with that order.", "The remaining notes are on the crystal's structure and ground state.", "Without a U, r²SCAN can turn an insulating sulfide or selenide with moments into a metal, as r²SCAN did GaV₄S₈ in our tests, though most such metals had no gap in HSE06 either.", "r²SCAN can give a metal moments that are too large, or that the real one lacks, and can choose the wrong order.", "r²SCAN's large moments on Cr made several metals' volumes over 5% too large in our tests."], "structure": {"cell": {"a": 18.93, "b": 3.631, "c": 9.044, "beta": 104.45}, "sites": [["Hg", "2a", 0, 0, 0], ["Cr", "2d", 0, 0.5, 0.5], ["Cr", "4i", 0.157, 0, 0.476], ["Cr", "4i", 0.2046, 0, 0.839], ["Se", "4i", 0.0751, 0, 0.6557], ["Se", "4i", 0.2619, 0, 0.3432], ["Se", "4i", 0.3296, 0, 0.0062], ["Se", "4i", 0.4141, 0, 0.6754]], "relaxed_in": "r²SCAN", "starting_structure": "a calculated one from the Alexandria database"}, "values": {"plasma_frequency_eV": 1.12, "rms_fermi_velocity_1e5_m_per_s": 1.84, "resistivity_times_mean_free_path_1e-16_ohm_m2": 78.1, "lowest_plasma_frequency_eV": 0.71, "highest_plasma_frequency_eV": 1.55, "resistivity_times_mean_free_path_along_best_axis_1e-16_ohm_m2": 42.6, "resistivity_times_mean_free_path_along_worst_axis_1e-16_ohm_m2": 184, "spin_polarisation_of_current_percent": 100}, "ground_state": {"method": "r²SCAN", "program": "dft", "energy_above_hull_meV_per_atom": 40, "magnetic_order": "ferromagnetic"}, "notes_on_the_results": {"notes": ["The plasma frequency is 1.55 eV along b, 0.93 at 4° from the normal to the ab plane and 0.71 at 4° from a, with a root mean square of 1.12.", "The resistivity times λ is 42.6 × 10⁻¹⁶ Ω m² along b, 105 at 2° from the normal to the ab plane and 184 at 2° from a, with a harmonic mean of 78.1.", "The mean plasma frequency is 1.12 eV for the majority spin and 0.03 eV for the minority spin, which add in squares. In these sums the two spins have 0.30 and 0.00 states per eV and atom. With one relaxation time, the current's spin polarisation is 100%, in favour of the majority spin.", "The remaining notes are on the crystal's structure and ground state.", "The ground state's Fermi level lies about 0.4 eV below a gap of about 0.3 eV, with 1 hole between them for every 14 atoms."]}, "run_times": {"this_property": ["r²SCAN single point with band energies, 6 runs (14 atoms, 432 k-points, spin-polarised): from 51 s (bands at 320 k-points) to 92 s (bands at 257 k-points) on 16 vCPUs, summing to 7.0 min.", "BoltzTraP2, band interpolation and Boltzmann transport, 3 runs (14 atoms, 9 bands): from 3 s (514 irreducible k-points) to 4 s (205 irreducible k-points) on 4 vCPUs (Intel Xeon), summing to 11 s.", "Together these used 1.9 vCPU-hours."]}}